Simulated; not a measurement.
{"formula": "Sc4GeC2S", "space_group": "P-6m2", "property": "orbital make-up of the electronic states", "method": {"name": "r²SCAN, with Löwdin's projections of the states", "program": "our DFT code", "known_error": "In our tests on 61 crystals, our DFT code and VASP agreed within 0.05 eV on a centre and 1 point on a share nine times in ten, but another choice of orbitals often changes a share by 10 to 60% of itself, and typically moves a centre by 0.1 eV, or by 0.3 for an early metal's d and 0.7 for a metal's p."}, "notes": ["Our DFT code projects the states on free atoms' orbitals, made orthogonal by Löwdin's method, and our own script averages over energy, so counts and shares are approximate.", "A shell's centre is the mean energy of the middle 80% of its filled states, over all its element's atoms, and its marks are the means around their 10% and 90% points. Its count includes its share of the bonds, so a formally empty shell has one too.", "Energies are from the Fermi level, and states are counted down to −17 eV. A shell may have gaps between its marks, so its centre is a mean and needn't be a level. Weight in a distant band can pull a mark far out, and the centre too.", "Densities of states are of both spins, and are converged to about 5%, except beside narrow peaks and in dips. Those at the Fermi level are averaged over about 0.1 eV, so beside a steep edge they take in its tail.", "The rest of the states lies in shells that aren't named, such as most elements' outer s, or in no orbital, as between the atoms. Most metals' empty p shells aren't projected on, so their neighbours' counts and shares take in part of that weight.", "The d shell of Sc is wide enough to take in part of the neighbours' states, so its weight in the filled states and at the Fermi level can be too high."], "structure": {"cell": {"a": 3.387, "c": 12.944}, "sites": [["Sc", "2g", 0, 0, 0.363], ["Sc", "2h", "1/3", "2/3", 0.1736], ["Ge", "1a", 0, 0, 0], ["C", "2i", "2/3", "1/3", 0.2674], ["S", "1d", "1/3", "2/3", 0.5]], "relaxed_in": "r²SCAN", "starting_structure": "a calculated one from the Open Quantum Materials Database"}, "values": {"filled_shells": {"Sc 3d": {"electrons_per_atom": 1.7, "centre_eV": -2.49, "lower_mark_eV": null, "upper_mark_eV": -1.0}, "Ge 4s": {"electrons_per_atom": 1.6, "centre_eV": -7.88, "lower_mark_eV": -9.4, "upper_mark_eV": -5.0}, "Ge 4p": {"electrons_per_atom": 2.9, "centre_eV": -1.87, "lower_mark_eV": -4.5, "upper_mark_eV": -0.7}, "C 2p": {"electrons_per_atom": 3.5, "centre_eV": -1.77, "lower_mark_eV": -3.0, "upper_mark_eV": -1.0}, "S 3p": {"electrons_per_atom": 4.8, "centre_eV": -3.86, "lower_mark_eV": -5.3, "upper_mark_eV": -2.0}}, "states_at_the_fermi_level_per_eV_per_atom": 0.089, "mean_states_per_eV_per_atom_in_ranges_from_the_fermi_level": {"−1.5 to 0 eV": 0.62, "−0.3 to 0 eV": 0.081, "0 to 0.3 eV": 0.16, "0 to 1.5 eV": 0.28}, "shares_at_the_fermi_level_percent": {"Ge 4p": 49, "Sc 3d": 42, "Ge 4s": 3, "C 2p": 2, "the rest": 3}, "states_at_the_fermi_level_per_eV_per_atom_of_its_element": {"Sc 3d": 0.074, "Ge 4s": 0.023, "Ge 4p": 0.35, "C 2p": 0.008, "S 3p": 0.003}}, "ground_state": {"method": "r²SCAN", "program": "our DFT code", "energy_above_hull_meV_per_atom": 27, "magnetic_order": "none"}, "notes_on_the_results": {"notes": ["Part of Sc 3d lies far down, among the s bands, which pull its lower mark down to −8.0 eV, so that isn't given as a value.", "Within 1.5 eV of the Fermi level the density of states, per eV and atom and averaged over about 0.1 eV, is highest (1.48) at −1.15 eV. It stays above half of that from −1.73 to −0.88 eV, which reaches beyond those 1.5 eV. Within 1.5 eV of the Fermi level it is lowest (0.078) at −0.30 eV."]}, "run_times": {"this_property": ["Our DFT code, r²SCAN single point with density of states (8 atoms, 432 k-points, 2,420-point k-mesh for the density of states): 40 s on 4 vCPUs (AMD EPYC)."]}}